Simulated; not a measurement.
{"formula": "K3Ca2PdO6", "space_group": "C2/m", "property": "Bader charges", "method": {"name": "r²SCAN, with Bader's analysis of the density", "program": "our DFT code", "known_error": "In our tests on over 100 crystals, our DFT code's and VASP's mean charges of an element differed by 0.01 e in the median, and by about 0.3 e at most, in perchlorates, where our DFT code's match a calculation with all the electrons."}, "notes": ["A Bader charge is not an oxidation state: in a salt it's usually smaller, and in an alloy it also counts how the atoms share the space.", "Our own script averages the atoms' charges, and gives any maximum of the density on a bond between two like atoms of a non-metal or metalloid to those atoms.", "Electrons between the atoms, as in an electride, count as an atom's unless the density has a maximum there.", "The remaining notes are on the crystal's structure and ground state.", "Without a U, r²SCAN can turn an insulating oxide or halide with moments into a metal.", "r²SCAN can give a metal moments that are too large, or that the real one lacks, and can choose the wrong order."], "values": {"mean_charges_e": {"K": 0.81, "Ca": 1.55, "Pd": 1.52, "O": -1.18}, "mean_basin_volumes_Å3": {"K": 17.7, "Ca": 11.7, "Pd": 11.3, "O": 14.7}}, "structure": {"cell": {"a": 5.798, "b": 10.025, "c": 6.365, "beta": 107.82}, "sites": [["K", "2a", 0, 0, 0], ["K", "4g", 0, 0.3321, 0], ["Ca", "4h", 0, 0.1664, 0.5], ["Pd", "2d", 0, 0.5, 0.5], ["O", "4i", 0.2694, 0, 0.6878], ["O", "8j", 0.2092, 0.3534, 0.687]], "relaxed_in": "r²SCAN", "starting_structure": "a calculated one from the Alexandria database"}, "ground_state": {"method": "r²SCAN", "program": "our DFT code", "energy_above_hull_meV_per_atom": 50, "magnetic_order": "ferromagnetic"}, "notes_on_the_results": {"notes": ["The remaining notes are on the crystal's structure and ground state.", "The ground state's Fermi level lies about 0.2 eV below a gap of about 2.0 eV, with 1 hole between them for every 12 atoms."]}, "run_times": {"this_property": ["Our DFT code, r²SCAN single point with Bader charges (12 atoms, 768 k-points, spin-polarised): 88 s on 16 vCPUs (Intel Xeon)."]}}